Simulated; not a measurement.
{"material": "amorphous Hf₀.₈Zr₀.₂O₂ on monolayer MoTe₂", "family": "amorphous insulators on monolayer channels", "design": {"channel": "MoTe2", "host": "Hf", "guest": "Zr", "share": 0.2, "nitrogen": 0}, "what": "one cell of amorphous Hf₀.₈Zr₀.₂O₂", "formula": "Hf28Zr7O70", "method": "Quenched from the melt with the learned potential PET-MAD, which also gave the vibrations, and relaxed with its cell in r²SCAN (our DFT code). The gap with vibrations is from one snapshot, so its difference from the gap at rest is noisy. A gap is at Γ. It passes over one filled level for every 20 anions, and up to as many empty ones that are spread over fewer than ten atoms. The optical permittivity is from r²SCAN in VASP.", "check_against_measurements": {"summary": "This method failed its check, against 20 barriers for holes by photoemission on MoS₂ and WS₂ of one or more layers. A change of insulator was 1.31 eV off (root mean square), where 0.5 was allowed and predicting no change gives 1.28. The values were 1.0 eV off, and the worst, one each of TiO₂ and ZnO, 2.5 eV. Three changes of channel on silica were 0.95 eV off, against 0.57. Six conduction edges by internal photoemission were from 0.4 eV too low to 1.4 eV too high. These figures are from before hydrogen was tethered to the anions in the melt. The channel's gap, which the barrier for electrons subtracts, is unchecked, as are the density, the permittivity and the bonds.", "properties": {}}, "caveats": ["By our own rule, a cell is partly crystallised if its cations' strongest Bragg peak is over half a perfect crystal's. Glassy ones have 0.15 to 0.4 of it, and some lie between.", "The hybrid's gaps of these glasses can miss those of real films by about 2 eV either way. Silica's is 9.9 eV against a measured 8.9 (Afanas'ev and Stesmans, 2000)."], "quench_ps": 14.1, "partly_crystallised": false, "density_g_cm3": 8.168, "optical_permittivity_zz": 4.19, "gap_ev": {"r2scan": 4.535, "hse06": 5.639, "dielectric_dependent_pbe0": 6.297, "dielectric_dependent_pbe0_with_vibrations": 6.12}, "cations": {"Hf": {"anions_around": 6.464, "median_bond_angstrom": 2.096}, "Zr": {"anions_around": 6.429, "median_bond_angstrom": 2.114}}, "largest_force_left_ev_angstrom": 0.03, "structure_from_learned_potential": {"lattice_angstrom": [[11.125, 0.0, 0.0], [0.0, 11.125, 0.0], [0.0, 0.0, 11.125]], "sites_fractional": [["O", 0.6877, 0.0543, 0.133], ["Hf", 0.9671, 0.1446, 0.3927], ["Hf", 0.278, 0.0271, 0.2693], ["O", 0.7913, 0.8086, 0.0784], ["Hf", 0.225, 0.6012, 0.3709], ["O", 0.6431, 0.0215, 0.3647], ["O", 0.3297, 0.0822, 0.9513], ["Hf", 0.571, 0.8286, 0.7562], ["O", 0.4948, 0.2524, 0.8847], ["O", 0.8933, 0.5595, 0.7158], ["Hf", 0.7516, 0.931, 0.2464], ["O", 0.0869, 0.692, 0.2812], ["O", 0.6543, 0.7928, 0.3172], ["Hf", 0.1306, 0.1054, 0.9887], ["O", 0.1998, 0.9811, 0.108], ["O", 0.3053, 0.7072, 0.0026], ["O", 0.6795, 0.6856, 0.85], ["O", 0.3169, 0.5161, 0.511], ["O", 0.9123, 0.7105, 0.5046], ["Hf", 0.3992, 0.2446, 0.0431], ["O", 0.9711, 0.3105, 0.317], ["O", 0.0051, 0.4737, 0.1674], ["Hf", 0.3181, 0.013, 0.7762], ["O", 0.8181, 0.4059, 0.8683], ["O", 0.3948, 0.8856, 0.2014], ["O", 0.0786, 0.4337, 0.664], ["O", 0.1824, 0.9124, 0.3711], ["Zr", 0.5806, 0.1636, 0.2597], ["O", 0.8885, 0.0645, 0.2455], ["O", 0.7215, 0.9199, 0.8529], ["O", 0.6486, 0.956, 0.6397], ["Hf", 0.6949, 0.6559, 0.028], ["Zr", 0.6885, 0.3108, 0.4914], ["Zr", 0.0357, 0.6251, 0.6281], ["O", 0.5327, 0.7047, 0.1017], ["O", 0.0519, 0.3404, 0.8646], ["O", 0.4256, 0.9102, 0.6445], ["O", 0.8235, 0.1916, 0.4812], ["Zr", 0.293, 0.8719, 0.5182], ["O", 0.5942, 0.4285, 0.7999], ["Hf", 0.1264, 0.3192, 0.2113], ["O", 0.7458, 0.1698, 0.9089], ["O", 0.1534, 0.7385, 0.5175], ["O", 0.0882, 0.2134, 0.539], ["O", 0.0844, 0.5241, 0.4737], ["O", 0.0239, 0.7815, 0.0221], ["Hf", 0.0239, 0.8242, 0.4115], ["Hf", 0.4773, 0.3068, 0.7118], ["O", 0.7712, 0.389, 0.6352], ["O", 0.4075, 0.1365, 0.6698], ["Hf", 0.411, 0.5482, 0.0605], ["Hf", 0.1999, 0.4479, 0.8193], ["O", 0.2144, 0.408, 0.338], ["O", 0.7948, 0.5984, 0.2276], ["Hf", 0.8408, 0.1419, 0.0674], ["Zr", 0.7496, 0.6549, 0.4099], ["O", 0.7008, 0.2955, 0.2991], ["Hf", 0.9227, 0.3593, 0.7245], ["O", 0.903, 0.1842, 0.7124], ["O", 0.6302, 0.1908, 0.651], ["Hf", 0.145, 0.7162, 0.8982], ["Zr", 0.8338, 0.4156, 0.2574], ["O", 0.5753, 0.2569, 0.0959], ["O", 0.2177, 0.887, 0.882], ["O", 0.3863, 0.0055, 0.4281], ["Hf", 0.7549, 0.0724, 0.7497], ["Hf", 0.0433, 0.0693, 0.6592], ["O", 0.1045, 0.5427, 0.9552], ["O", 0.299, 0.3552, 0.6837], ["Hf", 0.1863, 0.378, 0.5262], ["O", 0.4589, 0.901, 0.8767], ["O", 0.5324, 0.212, 0.4376], ["Hf", 0.6547, 0.3372, 0.9503], ["Hf", 0.957, 0.4292, 0.9935], ["O", 0.5412, 0.4215, 0.5766], ["Hf", 0.482, 0.7358, 0.2749], ["Hf", 0.7122, 0.5432, 0.7233], ["Hf", 0.9493, 0.6871, 0.1557], ["O", 0.5647, 0.5988, 0.3776], ["O", 0.7798, 0.4731, 0.4216], ["O", 0.5965, 0.4983, 0.0314], ["O", 0.3773, 0.3962, 0.1381], ["Hf", 0.4815, 0.5884, 0.5395], ["O", 0.805, 0.3346, 0.0853], ["O", 0.3467, 0.615, 0.2299], ["Hf", 0.5273, 0.059, 0.5425], ["O", 0.1896, 0.6168, 0.7473], ["O", 0.1468, 0.1568, 0.2928], ["O", 0.8661, 0.5899, 0.0108], ["O", 0.377, 0.7285, 0.4345], ["Hf", 0.3444, 0.8829, 0.0215], ["O", 0.1488, 0.1114, 0.8063], ["O", 0.0033, 0.2303, 0.073], ["O", 0.8928, 0.8143, 0.2867], ["O", 0.9523, 0.0224, 0.9798], ["O", 0.4858, 0.6817, 0.6927], ["O", 0.4049, 0.1415, 0.2005], ["O", 0.2139, 0.253, 0.0603], ["Zr", 0.8944, 0.8636, 0.8962], ["O", 0.3485, 0.4603, 0.9134], ["O", 0.1945, 0.9628, 0.6419], ["O", 0.987, 0.9872, 0.493], ["O", 0.9117, 0.9695, 0.7399], ["O", 0.6772, 0.6437, 0.579], ["O", 0.003, 0.76, 0.7882]]}, "structure_after_r2scan": {"lattice_angstrom": [[10.972, 0.082, 0.044], [0.082, 11.186, -0.172], [0.044, -0.172, 11.195]], "sites_fractional": [["O", 0.6845, 0.0533, 0.1348], ["Hf", 0.9686, 0.1428, 0.3922], ["Hf", 0.28, 0.0241, 0.273], ["O", 0.7816, 0.8056, 0.0817], ["Hf", 0.2221, 0.5976, 0.3691], ["O", 0.6395, 0.0231, 0.3659], ["O", 0.3405, 0.0718, 0.954], ["Hf", 0.5751, 0.8239, 0.7429], ["O", 0.4918, 0.2566, 0.8886], ["O", 0.8845, 0.5602, 0.7113], ["Hf", 0.7481, 0.93, 0.2438], ["O", 0.0857, 0.6897, 0.2809], ["O", 0.6539, 0.7922, 0.3175], ["Hf", 0.1321, 0.092, 0.9889], ["O", 0.2054, 0.9769, 0.1108], ["O", 0.3015, 0.7086, 0.0027], ["O", 0.6758, 0.6816, 0.8439], ["O", 0.3153, 0.5158, 0.5086], ["O", 0.9078, 0.7162, 0.5041], ["Hf", 0.4019, 0.2326, 0.0463], ["O", 0.9721, 0.3082, 0.3192], ["O", 0.0138, 0.4634, 0.1673], ["Hf", 0.324, 0.0071, 0.7771], ["O", 0.8235, 0.3997, 0.8723], ["O", 0.3997, 0.8842, 0.2033], ["O", 0.0787, 0.4397, 0.6607], ["O", 0.1829, 0.9091, 0.3696], ["Zr", 0.5815, 0.1668, 0.2635], ["O", 0.8854, 0.0677, 0.245], ["O", 0.72, 0.917, 0.8458], ["O", 0.6531, 0.9611, 0.6361], ["Hf", 0.6917, 0.6565, 0.0173], ["Zr", 0.6888, 0.3128, 0.4925], ["Zr", 0.0299, 0.628, 0.6278], ["O", 0.5281, 0.7075, 0.096], ["O", 0.0606, 0.3434, 0.8601], ["O", 0.4317, 0.9084, 0.6378], ["O", 0.822, 0.1909, 0.4805], ["Zr", 0.2926, 0.8723, 0.5157], ["O", 0.599, 0.4248, 0.8061], ["Hf", 0.129, 0.3138, 0.2106], ["O", 0.7448, 0.1665, 0.9129], ["O", 0.1516, 0.7385, 0.5164], ["O", 0.0883, 0.2153, 0.5429], ["O", 0.0803, 0.524, 0.4706], ["O", 0.0166, 0.7817, 0.0189], ["Hf", 0.0223, 0.825, 0.4135], ["Hf", 0.4791, 0.309, 0.7178], ["O", 0.7748, 0.3849, 0.6354], ["O", 0.4095, 0.1343, 0.6798], ["Hf", 0.4071, 0.549, 0.0527], ["Hf", 0.2022, 0.4546, 0.8115], ["O", 0.2175, 0.4042, 0.3369], ["O", 0.8102, 0.5999, 0.2425], ["Hf", 0.8396, 0.1432, 0.0723], ["Zr", 0.7456, 0.6564, 0.4138], ["O", 0.7016, 0.2982, 0.3024], ["Hf", 0.926, 0.3609, 0.7253], ["O", 0.9014, 0.1866, 0.7123], ["O", 0.6293, 0.1956, 0.6527], ["Hf", 0.1439, 0.7187, 0.8976], ["Zr", 0.8374, 0.4168, 0.262], ["O", 0.5767, 0.2573, 0.101], ["O", 0.2139, 0.8906, 0.8889], ["O", 0.3829, 0.0093, 0.4328], ["Hf", 0.7554, 0.0745, 0.75], ["Hf", 0.0473, 0.0737, 0.6609], ["O", 0.1037, 0.5471, 0.9526], ["O", 0.3011, 0.3556, 0.6761], ["Hf", 0.1857, 0.3781, 0.522], ["O", 0.4605, 0.8905, 0.8685], ["O", 0.5298, 0.2168, 0.4431], ["Hf", 0.6565, 0.3376, 0.9555], ["Hf", 0.9625, 0.4252, 0.9948], ["O", 0.5503, 0.4351, 0.5891], ["Hf", 0.482, 0.7314, 0.2721], ["Hf", 0.7007, 0.5384, 0.7115], ["Hf", 0.9482, 0.6921, 0.1562], ["O", 0.565, 0.5981, 0.3772], ["O", 0.7772, 0.4753, 0.4275], ["O", 0.5957, 0.4997, 0.0342], ["O", 0.3624, 0.3956, 0.1163], ["Hf", 0.4754, 0.5926, 0.5385], ["O", 0.8053, 0.3367, 0.0895], ["O", 0.3463, 0.6113, 0.2274], ["Hf", 0.5287, 0.0613, 0.5424], ["O", 0.1869, 0.6214, 0.7439], ["O", 0.1466, 0.1539, 0.2964], ["O", 0.8626, 0.5849, 0.0199], ["O", 0.3756, 0.7268, 0.4315], ["Hf", 0.3513, 0.8797, 0.0218], ["O", 0.1537, 0.1106, 0.8098], ["O", 0.004, 0.2274, 0.0673], ["O", 0.8991, 0.8274, 0.2824], ["O", 0.9506, 0.0188, 0.9848], ["O", 0.4727, 0.6809, 0.6937], ["O", 0.4056, 0.1413, 0.2077], ["O", 0.2159, 0.2352, 0.0647], ["Zr", 0.8923, 0.8663, 0.8924], ["O", 0.3559, 0.4787, 0.8941], ["O", 0.1959, 0.9583, 0.6461], ["O", 0.9888, 0.9907, 0.4953], ["O", 0.9171, 0.9751, 0.7444], ["O", 0.6693, 0.6613, 0.5843], ["O", 0.9987, 0.7595, 0.7849]]}, "run_times": ["r²SCAN and HSE06 on the channel in our DFT code, 2 runs (3 to 12 atoms): 17 to 235 s each on 16 vCPUs (AMD EPYC, Intel Xeon).", "melt, quench and vibrations of the glass with PET-MAD, 6 runs (105 atoms): 1,433 to 2,146 s each on 4 vCPUs (AMD EPYC).", "r²SCAN relaxation of the glass in our DFT code, 6 runs (105 atoms): 159 to 619 s each on 16 vCPUs (AMD EPYC, Intel Xeon).", "levels of the glass in our DFT code, once with HSE06 and twice with dielectric-dependent PBE0, 6 runs (105 atoms): 418 to 557 s each on 16 vCPUs (AMD EPYC).", "melt and quench of the film with PET-MAD, 16 runs (147 atoms): 833 to 2,819 s each on 4 vCPUs (AMD EPYC, Intel Xeon).", "relaxation of the sheet on the film with PET-MAD and D3, 16 runs (183 atoms): 457 to 833 s each on 4 vCPUs (AMD EPYC).", "r²SCAN+rVV10 relaxation of the stack in our DFT code, 16 runs (183 atoms): 135 to 378 s each on 16 vCPUs (AMD EPYC, Intel Xeon)."]}